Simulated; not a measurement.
{"step": "CH3CH(CH3)NCHCH3* → CH3CH(CH3)NCCH3* + H*", "face": "NiSi(111)", "about": "Part of a network of reactions for the thermal atomic layer deposition of NiSi on itself. The slab was cut from the crystal at rev-vdW-DF2's lattice (a = 5.156, b = 3.364, c = 5.600 Å), and is 8.2 Å thick, with its lowest 57% of atoms held and Ni and Si outermost. In rev-vdW-DF2 it had the lowest surface energy, by only 1 to 3%, of 39 endings of 9 low-index faces that aren't polar, each in its smallest cell, at chemical potentials midway between those of the film's equilibria with its two neighbouring solids. In rev-vdW-DF2's tests of this slab with Cl, CO and an adatom, a finer k-mesh than the energies' moved an energy of adsorption by up to 0.01 eV (0.8%), a wider cell (where the site was the same) by 0.009 eV (0.7%), and more held layers by 0.03 eV (2.3%), where the percentages are of those energies' mean size.", "method": "Plane-wave PAW DFT in our DFT code. rev-vdW-DF2 made the structures and vibrations, from starts that learned potentials proposed, and r²SCAN+rVV10, optB88-vdW and RPBE are single points on those structures. optB88-vdW is close kin to rev-vdW-DF2, so their agreement shows little, and RPBE has no dispersion, so it binds large fragments too weakly. A star marks what is adsorbed. Each fragment is alone in its cell on a clean face, where a film that grows is crowded and rough. Energies are electronic, with no zero-point energy unless they say so. The slab is Ni42Si48, with its lowest 51 atoms held, in a cell of 1.16 nm² by 25 Å, with a dipole correction. Its k-mesh is 2×2 shifted for structures and 3×3 shifted for energies, which are extrapolated from a Gaussian smearing of 0.2 eV. Each energy had a search for lower electronic states. rev-vdW-DF2's also tested for a magnet, and the other methods have spin only where it found one. Wavenumbers are with the slab held still, so by the reduced mass the stretch of a bond to one of its atoms is too low, by up to about half where that atom is much the lighter. Reactants and products are each at their lowest found, and apart, from runs that aren't among those timed here. Free molecules and solids were relaxed in rev-vdW-DF2 too, in cells and meshes of their own, and each method has one cutoff for them and the slab. Atoms count as bonded within 1.22 times the sum of their covalent radii plus 0.1 Å, and hollows of different stacking aren't told apart.", "search": "The learned potential PET-MAD began 18 scans and 40 guesses with the bonds half made, and refined the lowest, which it also tried at 24 other places. Another learned potential climbed from 32 copies of the lowest tops. DFT tried 2 of the lowest paths, and a lower one may exist. Moves between sites and conformers are taken to be faster than the step. One calculator jumped between all these structures, which is the likely cause of any warning on its trajectory's energy.", "known_errors": ["Against 15 barriers of small molecules on Ru, Rh, Ir and NiAl, derived from measurements (three are those of functionals that match molecular beams, one of them RPBE), the mean absolute error was 0.41 eV (46% of the mean size) in rev-vdW-DF2, 0.50 (55%) in r²SCAN+rVV10, 0.35 (39%) in optB88-vdW and 0.16 (18%) in RPBE. On average rev-vdW-DF2 put the 7 from the gas 0.56 eV (77%) too low, the 5 splittings on the surface 0.29 eV (31%) too low and the 3 recombinations 0.28 eV (22%) too high. In rev-vdW-DF2, 29 differences between them of over 0.2 eV (0.87 on average) were 58% off, and 86% had the right sign. So rev-vdW-DF2 missed our pass mark (0.2 eV and 25%, with differences under 50% off and 85% right in sign). RPBE met it. Trends between faces are barely tested. No measured case had a halogen, a precursor or a large ligand, or was on Mo or a silicide.", "A random 162 steps were searched again on PET-MAD alone, about three times as hard and from another seed. In rev-vdW-DF2 its top was over 0.1 eV lower (about 14% of a typical barrier) in 24, and that much higher in 11. Only 10 of the lower ones were converged saddles that lead to the products, and those were at most 0.5 eV lower.", "As a test of the program alone, VASP made r²SCAN+rVV10 single points on the same structures for 1099 steps of smaller fragments without spin. Its barriers differed from our DFT code's by a mean 0.004 eV (0.6% of their mean size), and by at most 0.03."], "outcome": "The top is a saddle that was converged on DFT's forces, with a negative curvature along its mode. DFT relaxations from its two sides gave the structures before and after it. Those could stop at 0.05 eV/Å, so either may be a shelf and no true minimum.", "top_above_the_reactants_eV": {"rev-vdW-DF2": 0.59, "r²SCAN+rVV10": 0.57, "optB88-vdW": 0.6, "RPBE": 0.51, "range": "0.09 eV, 16% of their mean size (0.03 eV without RPBE)"}, "top_above_the_free_molecule_eV": {"rev-vdW-DF2": -1.6, "r²SCAN+rVV10": -1.92, "optB88-vdW": -1.62, "RPBE": -0.23, "range": "1.69 eV, 126% of their mean size (0.32 eV without RPBE)", "signs": "agree"}, "reaction_energy_eV": {"rev-vdW-DF2": -0.08, "r²SCAN+rVV10": -0.13, "optB88-vdW": -0.13, "RPBE": -0.27, "range": "0.19 eV, 125% of their mean size (0.05 eV without RPBE)", "signs": "agree"}, "rates": {"about": "By transition-state theory, at kT/h over the highest in free energy of the top and the two sides, with no tunnelling, diffusion or count of equivalent paths. Where two fragments meet, a constant is per site, and is to be multiplied by both coverages. The adsorbate's atoms vibrate harmonically on a rigid slab, with imaginary modes and those under 50 cm⁻¹ raised to that, which understates the entropy of what is loosely bound.", "°C": [200, 300, 400], "forward": {"rev-vdW-DF2_zero_point_change_to_the_top_eV": -0.16, "rev-vdW-DF2_prefactor_over_the_top_at_300_°C_per_s": "1.5e+13", "log10_rate_constant_per_s": {"rev-vdW-DF2": [8.5, 9.4, 10.0], "r²SCAN+rVV10": [8.8, 9.6, 10.2], "optB88-vdW": [8.4, 9.3, 10.0], "RPBE": [9.4, 10.1, 10.6], "range": [1.0, 0.8, 0.6], "range_without_RPBE": [0.4, 0.3, 0.2]}}, "backward": {"rev-vdW-DF2_zero_point_change_to_the_top_eV": -0.05, "rev-vdW-DF2_prefactor_over_the_top_at_300_°C_per_s": "3.9e+12", "log10_rate_constant_per_s": {"rev-vdW-DF2": [5.9, 7.1, 8.0], "r²SCAN+rVV10": [5.6, 6.9, 7.7], "optB88-vdW": [5.3, 6.6, 7.5], "RPBE": [4.8, 6.2, 7.1], "range": [1.1, 0.9, 0.9], "range_without_RPBE": [0.6, 0.5, 0.5]}}, "from_the_gas": {"about": "Of an ideal gas that is trapped at every collision, and then either leaves or takes this step, on 15 sites a nm².", "collisions_per_site_and_s_at_10_Pa": [8800.0, 8000.0, 7300.0], "log10_chance_per_collision": {"rev-vdW-DF2": [0.0, 0.0, 0.0], "r²SCAN+rVV10": [0.0, 0.0, 0.0], "optB88-vdW": [0.0, 0.0, 0.0], "RPBE": [-2.8, -3.3, -3.6], "range": [2.8, 3.3, 3.6], "range_without_RPBE": [0.0, 0.0, 0.0]}}}, "in_rev-vdW-DF2": {"apart": {"CH3CH(CH3)NCHCH3*": "C to 1 Si; N to 2 Si", "CH3CH(CH3)NCCH3*": "C to 1 Si; N to 1 Si", "H*": "H to 1 Si"}, "along_the_path": {"before": {"eV_against_the_top_on_the_structures_mesh": -0.36, "parting_C5–H6_Å": 1.11, "bonded": "C to 1 Si; N to 1 Si"}, "top": {"eV_against_the_top_on_the_structures_mesh": 0.0, "parting_C5–H6_Å": 1.49, "bonded": "C to 1 Si; H to 1 Si; N to 1 Si"}, "after": {"eV_against_the_top_on_the_structures_mesh": -0.26, "parting_C5–H6_Å": 2.41, "bonded": "C to 1 Si; H to 1 Si; N to 1 Si"}}, "at_the_top": {"bonds_to_the_slab_Å": {"C5–Si(s)": [1.95], "H6–Si(s)": [1.67], "N7–Si(s)": [1.83]}, "own_bonds_Å": {"C1–C5": 1.51, "C5–N7": 1.37, "N7–C8": 1.49, "C8–C10": 1.53, "C8–C14": 1.52}, "bader_charge_e": -1.38, "bader_charges_e": {"C1": 0.02, "C5": -0.12, "N7": -1.38, "C8": 0.33, "C10": 0.01, "C14": 0.01}, "work_function_eV": {"clean": 4.92, "with_it": 3.98}, "largest_move_of_a_slab_atom_Å": 0.39, "wavenumbers_cm-1": "699i 47 79 113 138 183 203 228 233 256 292 339 396 425 473 573 645 834 886 900 904 932 977 1000 1078 1113 1138 1166 1236 1299 1330 1344 1352 1369 1373 1417 1425 1427 1434 1440 1448 2927 2931 2934 2952 2990 2997 3004 3009 3011 3015", "structure_Å": "C1 0.00 0.00 2.67; H2 -0.93 -0.50 2.37; H3 -0.27 0.99 3.07; H4 0.47 -0.59 3.46; C5 0.88 0.17 1.45; H6 1.05 -1.26 1.06; N7 2.13 0.71 1.58; C8 2.81 0.72 2.90; H9 2.02 0.94 3.64; C10 3.42 -0.64 3.22; H11 4.25 -0.86 2.53; H12 3.82 -0.65 4.25; H13 2.68 -1.45 3.13; C14 3.83 1.85 2.99; H15 3.39 2.82 2.75; H16 4.24 1.90 4.01; H17 4.68 1.68 2.30; Si(s) -0.02 0.43 -0.25; Si(s) 1.67 -2.04 -0.28; Si(s) 3.04 0.89 0.00"}}, "notes": ["No barrier was sought between the gas and its adsorbed state."], "run_times": ["a search for a fragment's poses with the learned potential PET-MAD (107 atoms): 613 s on 16 vCPUs (AMD EPYC).", "a search for a step's saddles with the learned potential PET-MAD (107 atoms): 1,898 s on 16 vCPUs (Intel Xeon).", "rev-vdW-DF2 search for a saddle and its ends in our DFT code, with the learned potential PET-MAD choosing the steps (107 atoms): 522 s on 16 vCPUs (AMD EPYC).", "rev-vdW-DF2 relaxation of a slab in our DFT code (90 atoms): 40 s on 16 vCPUs (AMD EPYC).", "rev-vdW-DF2 single point on a slab in our DFT code, with a search for lower electronic states, 3 runs (90 to 107 atoms): 27 to 282 s each on 16 vCPUs (AMD EPYC).", "r²SCAN+rVV10 single point on a slab in our DFT code, with a search for lower electronic states, 2 runs (90 to 107 atoms): 126 to 127 s each on 16 vCPUs (AMD EPYC).", "optB88-vdW single point on a slab in our DFT code, with a search for lower electronic states, 2 runs (90 to 107 atoms): 44 to 58 s each on 16 vCPUs (AMD EPYC).", "RPBE single point on a slab in our DFT code, with a search for lower electronic states, 2 runs (90 to 107 atoms): 29 to 115 s each on 16 vCPUs (AMD EPYC, Intel Xeon).", "searches for saddles and their ends with a learned potential, and not DFT (107 atoms): 20 s on one shared H100.", "rev-vdW-DF2 force constants of an adsorbate by finite differences in our DFT code, 3 runs (107 atoms): 639 to 694 s each on 16 vCPUs (AMD EPYC, Intel Xeon)."]}